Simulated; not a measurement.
{"formula": "TbErAg2Se4", "space_group": "Cmm2", "property": "point defect", "of": {"defect": "Tb on Er's site"}, "method": {"name": "DD-RSH-CAM supercell at one k-point, with the atoms held where r²SCAN left them after a search in PBEsol, and corrected for its size, with the 4f electrons of Tb held in the core, as many as Tb³⁺ has", "program": "VASP 6.6.1, with our DFT code for the band gap and the permittivities, and pydefect 0.10.1 for the correction", "known_error": "This sort of defect wasn't checked systematically, but donors' levels deeper than 0.1 eV were 0.4 eV from measured ones on average, and anion vacancies' 0.2 eV; any level at which the 4f shell of Tb gains or loses an electron is missing, and so is any charge that needs one."}, "notes": ["Charges from +2 to −2 were calculated, in a supercell of 48 atoms whose images lie 9.6 Å apart. There, at one mean-value k-point, away from Γ, VASP relaxed 15 defect structures with PBEsol, and then, with r²SCAN, the best at each charge that the defect held. A relaxation stops, often at its first step in the second functional, once it is predicted to gain under 4 meV more in the first or 8 meV in the second, and that gain is counted. One that runs out of steps may have up to 50 meV left. The size correction (after Kumagai and Oba) uses a static permittivity of 17.3 to 17.9 by axis.", "An electron that might trap itself beside it wasn't sought. Only the nearest neighbours are listed, so longer bonds may be left out.", "The remaining notes are on the crystal's structure and ground state.", "Tb and Er are calculated as trivalent, with their 4f electrons held in the core, so those moments and levels are left out. Their PAW files are pslibrary's, regenerated with an added f projector that was set by agreement with VASP.", "r²SCAN puts Cu's and Ag's filled d levels too high, so such a compound's gap is typically 0.6 to 1.1 eV too narrow, and can close."], "structure": {"cell": {"a": 9.553, "b": 9.552, "c": 4.262}, "sites": [["Ag", "4c", 0.25, 0.25, 0], ["Tb", "2a", 0, 0, 0.2108], ["Er", "2b", 0, 0.5, 0.7845], ["Se", "4d", 0.204, 0, 0.7191], ["Se", "4e", 0, 0.3005, 0.2757]], "relaxed_in": "r²SCAN", "starting_structure": "a calculated one from the Open Quantum Materials Database"}, "values": {"host_band_gap_eV": 2.06, "stable_charges": [0], "transition_levels": []}, "ground_state": {"method": "r²SCAN", "program": "our DFT code", "energy_above_hull_meV_per_atom": 0, "magnetic_order_without_4f_moments": "none"}, "notes_on_the_results": {"notes": ["VASP then ran DD-RSH-CAM on one of the defect's structures and on the perfect cell, with the atoms held. Those are the states that were stable in r²SCAN or might become so, and the hybrid hasn't tested any other charge. The valence-band top is the perfect cell's highest level, moved by r²SCAN's step from its k-point to the true top, and the gap of 2.1 eV is DD-RSH-CAM's by our DFT code. The 4f electrons of Tb and Er are held in the core, so any band edge, level or trapping that they would bring is left out. DD-RSH-CAM's share of exact exchange falls from 100% at short range to 13% at long range, which is the inverse of the crystal's electronic permittivity, and is half way between at 0.4 Å.", "The defect is neutral at every Fermi level, with no level found in the gap. No positive state was found to be stable in the gap. No negative state was found to be stable in the gap.", "Counting from the valence-band top, the study from r²SCAN's energies, in HSE06's gap of 1.8 eV, has no level in the gap.", "At a charge of 0, it has 6 Se at 2.85 to 2.92 Å and 2 Ag at 3.48 Å, where Er had 6 Se at 2.83 to 2.89 Å and 2 Ag at 3.50 Å."]}, "run_times": {"this_property": ["Our DFT code, r²SCAN DFPT permittivity and Born charges with their ground state (8 atoms, 128 k-points, 1,024-point k-mesh for the field's response in a reduced basis): 2.5 min on 16 vCPUs (AMD EPYC).", "Our DFT code, RPA@r²SCAN dielectric matrix at one q-point with its ground state (8 atoms, 2 k-points, 811 empty bands, 150 eV screening cutoff): 8 s on 16 vCPUs (AMD EPYC).", "Our DFT code, DD-RSH-CAM single point (8 atoms, 105 k-points): 2.8 min on 16 vCPUs (Intel Xeon).", "Our DFT code, DD-RSH-CAM's screened stand-in single point with band energies (8 atoms, 105 k-points, bands at 3 k-points): 98 s on 16 vCPUs (AMD EPYC).", "Our DFT code, r²SCAN single point (8 atoms, 48 k-points): 22 s on 4 vCPUs (Intel Xeon).", "Our DFT code, HSE06 single point with band energies (8 atoms, 105 k-points, bands at 3 k-points): 94 s on 16 vCPUs (AMD EPYC).", "Our DFT code, r²SCAN single point with band energies (8 atoms, 108 k-points, bands at 4 k-points): 29 s on 4 vCPUs (Intel Xeon).", "Our DFT code, r²SCAN DFPT Γ-point phonons, permittivity and Born charges with their ground state (8 atoms, 128 k-points, 1,024-point k-mesh for the field's response in a reduced basis): 8.3 min on 16 vCPUs (Intel Xeon).", "pydefect, finite-size charge corrections, 13 runs: 2 to 3 s each on 4 vCPUs (Intel Xeon), summing to 28 s.", "Its runs, timed or not, include those on the perfect crystal, and the semilocal search for the defect's structures."]}}